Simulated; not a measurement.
{"formula": "CrFePd14", "space_group": "P4/mmm", "property": "relaxed structure and formation energy", "method": {"name": "r²SCAN", "program": "dft", "known_error": "On magnetic metals in our tests, it missed measured formation enthalpies by 0.08 eV per atom and volumes by 2% on average. Its competing phases and elements may have used any of our builds. Put on one zero, their energies agreed within 0.13 meV per atom in nine of ten, but about one magnetic run in fifty ended in another state."}, "notes": ["A learned potential took the relaxation's first steps, and DFT finished it. No distortion of lower symmetry was looked for, except any that an order of spins or orbitals brings, so the crystal may be unstable against one.", "The hull is built from a list of measured and predicted phases of these elements, in the same method. Most of those were relaxed by a learned potential and then loosely by DFT, which in a few left the potential's cell as it was.", "In our tests the cohesive energies of 22 transition metals missed by 0.4 eV per atom on average, and a compound carries its elements' errors in proportion.", "The states at the Fermi level are averaged over about 0.1 eV.", "A label such as Pd1 counts that element's sites, in the structure's order.", "Our list of phases has no other structure of this formula, so none was compared.", "r²SCAN puts the magnetic metals Cr, Fe and Co too low in energy beside many of their compounds, so one that has been made can seem unstable, most of all where that element is among its competing phases. In our tests, the formation energies of CoSb, Co₂P, Zr₂Co, HfCo₂, FeGe, FeSi and Cr₃Si lay about 0.1 to 0.2 eV per atom above measured ones, but those of Pt's alloys with Cr or Fe (CrPt₃, FePt, FePt₃ and Fe₃Pt) lay about as far below.", "r²SCAN can give a metal moments that are too large, or that the real one lacks, and can choose the wrong order."], "structure": {"cell": {"a": 5.521, "c": 7.741}, "sites": [["Cr", "1a", 0, 0, 0], ["Fe", "1c", 0.5, 0.5, 0], ["Pd", "1b", 0, 0, 0.5], ["Pd", "1d", 0.5, 0.5, 0.5], ["Pd", "2e", 0, 0.5, 0.5], ["Pd", "2f", 0, 0.5, 0], ["Pd", "8r", 0.251, 0.251, 0.2429]], "relaxed_in": "r²SCAN", "before_relaxation": {"source": "a calculated one from the Alexandria database", "space_group": "P4/mmm", "cell": {"a": 5.558, "c": 7.817}, "sites": [["Cr", "1a", 0, 0, 0], ["Fe", "1c", 0.5, 0.5, 0], ["Pd", "1b", 0, 0, 0.5], ["Pd", "1d", 0.5, 0.5, 0.5], ["Pd", "2e", 0, 0.5, 0.5], ["Pd", "2f", 0, 0.5, 0], ["Pd", "8r", 0.2501, 0.2501, 0.2425]]}}, "values": {"formation_energy_eV_per_atom": -0.089, "energy_above_hull_meV_per_atom": 12, "cohesive_energy_eV_per_atom": 4.19, "band_gap_eV": 0.0, "states_at_fermi_level_per_eV_per_atom": 1.07, "unenhanced_sommerfeld_coefficient_mJ_per_K2_per_mol_of_atoms": 2.53, "density_g_per_cm3": 11.24, "volume_Å3_per_atom": 14.75, "magnetic_order": "ferrimagnetic", "kind_of_order_is_decided_in_this_method": true, "net_moment_μB_per_formula_unit": 3.35, "dimensions_of_bonding": 3, "is_polar": false, "nearest_neighbours_Å": {"Fe–Pd": 2.71, "Pd–Pd": 2.71, "Cr–Pd": 2.72}, "neighbours": {"Cr": "12 Pd (8 at 2.72 and 4 at 2.76 Å) [cuboctahedron]", "Fe": "12 Pd (8 at 2.71 and 4 at 2.76 Å) [cuboctahedron]", "Pd1, Pd2 and Pd3": "12 Pd at 2.76 to 2.79 Å [cuboctahedron]", "Pd4": "8 Pd at 2.71 Å, 2 Cr at 2.76 Å and 2 Fe at 2.76 Å [cuboctahedron]", "Pd5": "1 Fe at 2.71 Å, 10 Pd at 2.71 to 2.79 Å and 1 Cr at 2.72 Å [cuboctahedron]"}, "shortest_distances_of_other_pairs_Å": {"Cr–Fe": 3.9}, "lowest_mixture_of_other_formulas": [{"formula": "FePd8", "space_group": "I4/mmm", "share_of_atoms": 0.562, "formation_energy_eV_per_atom": -0.104, "structure_is_from": "OQMD"}, {"formula": "CrPd8", "space_group": "I4/mmm", "share_of_atoms": 0.338, "formation_energy_eV_per_atom": -0.078, "structure_is_from": "OQMD"}, {"formula": "CrPd3", "space_group": "Pm-3m", "share_of_atoms": 0.1, "formation_energy_eV_per_atom": -0.161, "structure_is_from": "the Materials Project"}], "energy_above_that_mixture_meV_per_atom": 12}, "notes_on_the_results": {"notes": ["The formation energy is relative to antiferromagnetic bcc Cr, ferromagnetic bcc Fe and fcc Pd (ferromagnetic in r²SCAN, unlike the real metal; the moments lower that metal by about 10 meV per Pd atom)."]}, "run_times": {"relaxation_and_ground_state": ["The learned potential PET-OMat, first guess at the structure, which DFT may not use (16 atoms): 10 s on 4 vCPUs (AMD EPYC).", "r²SCAN single point, 3 runs (16 atoms, spin-polarised): from 30 s (192 k-points, light settings) to 54 s (200 k-points, light settings) on 4 vCPUs (Intel Xeon), summing to 2.3 min.", "r²SCAN single point, 13 runs (spin-polarised): from 15 s (16 atoms, 250 k-points, light settings) to 1.9 min (32 atoms, 128 k-points, light settings) on 16 vCPUs, summing to 12 min.", "r²SCAN relaxation, 2 runs (16 atoms, spin-polarised): 35 s (150 k-points, 5 steps) and 88 s (864 k-points, 6 steps) on 16 vCPUs (Intel Xeon).", "r²SCAN single point with band energies (16 atoms, 864 k-points, bands at 100 k-points, spin-polarised): 95 s on 16 vCPUs (Intel Xeon).", "Together these used 4.3 vCPU-hours."]}}